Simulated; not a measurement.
{"formula": "ZrTiO4", "space_group": "I4_1/a", "property": "electric field gradients and quadrupole couplings", "method": {"name": "r²SCAN", "program": "dft", "known_error": "In our tests on 74 crystals, 83 quadrupole couplings of various elements lay typically 10% from the measured ones, and within 25% four times in five, though small ones can be far off."}, "notes": ["The gradients are for atoms at rest. Vzz is the tensor's principal value of largest size. A coupling is the size of eQVzz/h, for the isotope's tabulated quadrupole moment Q (Stone, IAEA, INDC(NDS)-0833, 2021).", "The remaining notes are on the crystal's structure and ground state.", "In a wide-gap oxide of Ti, V, Nb, Ta, Mo or W, the gap in r²SCAN is typically 0 to 15% below the measured edge of absorption, by our tests."], "values": {"sites": {"Zr": {"Vzz_1e21_V_per_m2": 0.61, "asymmetry": 0.0, "isotope": "91Zr", "quadrupole_coupling_size_MHz": 2.58, "highest_NQR_line_MHz": 0.773}, "Ti": {"Vzz_1e21_V_per_m2": 6.52, "asymmetry": 0.0, "Vzz_axis": "along c", "isotope": "49Ti", "quadrupole_coupling_size_MHz": 38.9, "highest_NQR_line_MHz": 8.34}, "O": {"Vzz_1e21_V_per_m2": -1.95, "asymmetry": 0.55, "isotope": "17O", "quadrupole_coupling_size_MHz": 1.21, "highest_NQR_line_MHz": 0.344}}}, "structure": {"origin_choice": 2, "cell": {"a": 4.961, "c": 10.485}, "sites": [["Zr", "4a", 0, 0.25, 0.125], ["Ti", "4b", 0, 0.25, 0.625], ["O", "16f", 0.1858, 0.0157, 0.2888]], "relaxed_in": "r²SCAN", "starting_structure": "a calculated one from the Alexandria database"}, "ground_state": {"method": "r²SCAN", "program": "dft", "energy_above_hull_meV_per_atom": 13, "magnetic_order": "none"}, "notes_on_the_results": {"notes": ["The remaining notes are on the crystal's structure and ground state.", "Another structure of this formula, one from Alexandria in space group P2/c, lies 8 meV per atom below the crystal."]}, "run_times": {"this_property": ["r²SCAN single point with electric field gradients (12 atoms, 288 k-points): 5 s on 4 vCPUs (AMD EPYC)."]}}